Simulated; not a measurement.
{"formula": "Sc8Fe2Pd", "space_group": "C2/m", "property": "magnetic moments under pressure", "method": {"name": "r²SCAN, from cells of slightly less and more volume with the shape and atoms relaxed, at 0 K", "program": "dft", "known_error": "In our tests of r²SCAN on three strongly magnetic metals, the net moment's fall with pressure was within 12% of the measured one in two of them, but three times too small in YFe₂, and in 29 crystals whose d ln m/d ln V was 1 or more, another meta-GGA found no magnetic order in half, and typically differed by a factor of two in the rest."}, "notes": ["The remaining notes are on the crystal's structure and ground state.", "r²SCAN puts the magnetic metals Cr, Fe and Co too low in energy beside many of their compounds, so one that has been made can seem unstable, most of all where that element is among its competing phases.", "r²SCAN can give a metal moments that are too large, or that the real one lacks, and can choose the wrong order."], "caution": "Some of these results are doubtful; see the notes after them.", "values": {"log_moment_slope_with_log_volume": 2.16, "hydrostatic_bulk_modulus_GPa": 64.4}, "structure": {"cell": {"a": 7.975, "b": 11.817, "c": 5.104, "beta": 107.2}, "sites": [["Sc", "4g", 0, 0.2227, 0], ["Sc", "4i", 0.3734, 0, 0.1945], ["Sc", "8j", 0.2025, 0.1308, 0.5981], ["Fe", "4h", 0, 0.312, 0.5], ["Pd", "2a", 0, 0, 0]], "relaxed_in": "r²SCAN", "starting_structure": "a calculated one from the Alexandria database"}, "ground_state": {"method": "r²SCAN", "program": "dft", "energy_above_hull_meV_per_atom": 156, "magnetic_order": "antiferromagnetic"}, "notes_on_the_results": {"notes": ["With 2% less and more volume (steps of 0.02 in ln V), and the shape and atoms relaxed, in the same magnetic order, the pressure changes by +1.33 and −1.24 GPa, which is a bulk modulus of 64.4 GPa. Each 1% of volume changes a by 0.29%, b by 0.34% and c by 0.40%, and the angles too.", "The integral of the spin density's size, which is 0.69 μB per atom, changes by −4.51% when squeezed and by +4.14% when stretched, so d ln m/d ln V is 2.16.", "Its elastic constants didn't settle whether the structure is mechanically stable, and these results are for it with its symmetry kept."]}, "run_times": {"this_property": ["r²SCAN relaxation in a fixed cell, 7 runs (22 atoms, 245 k-points, spin-polarised): from 2.9 min (1 step) to 8.6 min (4 steps) on 16 vCPUs (Intel Xeon), summing to 34 min."]}}